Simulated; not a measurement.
{"formula": "CuAl2", "space_group": "I4/mcm", "property": "the elastic constants, and the bulk, shear and Young's moduli", "method": {"name": "small strains, starting from the crystal as relaxed in BLYP", "program": "our DFT code", "run_in": "BLYP", "as_run": ["Our DFT code strained the relaxed crystal, in BLYP."], "in_general": "The cell is strained slightly along each independent direction, its atoms are relaxed, and the elastic constants are read from the stresses, in the ground state's own method and magnetic order. The moduli are Hill's means for a dense polycrystal at 0 K. They say how a perfect crystal gives at first, and nothing of when it yields or breaks. Our DFT code, VASP or ABINIT gives the forces and stresses, and our own scripts fit the constants to them. Outside our DFT code they also relax the atoms, and they correct VASP's stress for its cutoff."}, "notes": ["Our DFT code strained the relaxed crystal, in BLYP."], "values": {"bulk_modulus_in_GPa": 81, "shear_modulus_in_GPa": 27, "Young's_modulus_in_GPa": 73}, "structure": {"cell": {"a": 6.128, "c": 4.992}, "sites": [["Cu", "4a", 0, 0, 0.25], ["Al", "8h", 0.1578, 0.6578, 0]], "relaxed_in": "BLYP", "starting_structure": "a measured one from the Crystallography Open Database"}, "notes_on_the_results": {"notes": ["Elastic constants in GPa (atoms relaxed under strains of about 2%, x along a and y in the plane of a and b): C₁₁ = 142, C₁₂ = 54.4, C₁₃ = 50.1, C₃₃ = 132, C₄₄ = 15.8, C₆₆ = 30.9.", "A polycrystal, by Hill's mean: bulk modulus 80.5 GPa, shear modulus 27.2 GPa, Young's modulus 73.3 GPa, Poisson's ratio 0.35."]}, "run_times": {"this_calculation": ["Our DFT code, BLYP relaxation in a fixed cell for the elastic constants, 4 runs (6 atoms, 14×14×14 k-mesh): from 16 s to 44 s (both of those: 3 steps) on 16 vCPUs, summing to 1.9 min."]}}